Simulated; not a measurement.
{"formula": "Bi4GeTe7", "space_group": "P-3m1", "property": "the gap and the moments in a hybrid functional", "method": {"name": "a hybrid functional, starting from the crystal as relaxed in r²SCAN+rVV10", "program": "dft", "settings": {"hybrid": "B3LYP"}, "run_in": "B3LYP", "as_run": ["The DFT code calculated the crystal as relaxed in r²SCAN+rVV10, with no atom moved, in B3LYP, which has 20% exact exchange at every range, with parameters fitted to molecules."], "in_general": "Bands and any moments are made self-consistent in the hybrid from the ground state's magnetic order, with atoms held and without spin–orbit coupling. The less a crystal screens, the more exact exchange it needs. In our tests against 125 nonmagnetic solids' measured gaps, HSE06 was mostly nearer where PBE0 gave under 5 eV, which averaged 0.5 too wide. PBE0 was nearer above. Beyond 6.5 eV both fell short. The DFT code gives the levels and the moments, and our own scripts find the band edges among them.", "caveats": ["Spin–orbit coupling, which is left out, may narrow or close this gap. In our tests on 266 insulators with bismuth, pooled over methods from PBE and r²SCAN to hybrids and G₀W₀, it took 0.45 eV off the gap in the median, and up to 1.7.", "The real crystal has Ge and Bi partly mixed. This is an ordered model of it."]}, "notes": ["The DFT code calculated the crystal as relaxed in r²SCAN+rVV10, with no atom moved, in B3LYP, which has 20% exact exchange at every range, with parameters fitted to molecules."], "structure": {"cell": {"a": 4.359, "c": 24.436}, "sites": [["Bi", "2d", "1/3", "2/3", 0.1523], ["Bi", "2d", "1/3", "2/3", 0.4159], ["Ge", "1a", 0, 0, 0], ["Te", "1b", 0, 0, 0.5], ["Te", "2c", 0, 0, 0.2231], ["Te", "2d", "1/3", "2/3", 0.6549], ["Te", "2d", "1/3", "2/3", 0.9329]], "relaxed_in": "r²SCAN+rVV10", "starting_structure": "a calculated one from the Materials Project"}, "values": {"band_gap_by_B3LYP_in_eV": 1.31}, "notes_on_the_results": {"notes": ["Band gap (B3LYP): 1.31 eV, direct, at A. Spin–orbit coupling, which is left out, may narrow or close this gap. In our tests on 266 insulators with bismuth, pooled over methods from PBE and r²SCAN to hybrids and G₀W₀, it took 0.45 eV off the gap in the median, and up to 1.7. r²SCAN+rVV10's own gap is 0.79 eV, and direct."]}, "run_times": {"this_calculation": ["B3LYP single point (12 atoms, 36 k-points): 25 s on 16 vCPUs (AMD EPYC).", "B3LYP single point with band energies (12 atoms, 36 k-points, bands at 5 k-points): 63 s on 16 vCPUs (AMD EPYC).", "Together these used 23 vCPU-minutes."]}}